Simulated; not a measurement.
{"material": "amorphous SiO₂/largely crystalline HfO₂ with an oxide layer of 75% Dy and 25% Y", "family": "dipole layers between amorphous silica and largely crystalline hafnia", "design": {"dopant": "Y", "codopant": "Dy", "share": 75}, "added_cations_1e14_per_cm2": {"Dy": 5.44, "Y": 1.81}, "method": "Learned potentials made this structure. NEP89 quenched the two films, and PET-MAD relaxed them, and then, with every mass set to 25 u, melted the middle of the stack at 5000 K, held it at 3200 K for 4.5 ps, cooled it to 1400 K in 9 ps and then to 100 K, and relaxed it. r²SCAN in our DFT code at 500 eV (PAW, Γ point, dipole correction) then relaxed it for up to 12 steps, towards 0.12 eV/Å. Atoms tagged 0 stayed where the potentials put them, and those tagged 2 moved as one body. The undoped stacks' and crystalline oxides' values were calculated beforehand in our DFT code, with the same PAW files. A threshold shift is the vacuum step of a blank, which is the same stack with a layer of HfO₂, less this stack's. The learned potential is poor for open 4f shells, so it melted Y in place of Dy, and only the DFT relaxation tells the two apart. There Dy is trivalent, with its 4f electrons held in the core, so their levels are left out of the gap.", "check_against_measurements": "This method missed its check: for six elements, differences between mean shifts were 0.32 V off, where 0.25 was allowed and predicting no change gives 0.44. That supports a large change's direction, and not its size. The other quantities are unchecked. Measured with Dy alone, in other stacks: about −0.25 V from a 1 nm cap, of which an unknown share reached the interface (Van Elshocht et al., Journal of Vacuum Science and Technology B 27, 209, 2009). Measured with Y alone, in other stacks: −0.14 V for 0.1 nm of its oxide, and −0.22 V for 0.7 nm (Zheng et al., IEEE Transactions on Electron Devices, 2022).", "limits": "There is no silicon channel, gate metal or fixed charge, and the layer was put at the interface by hand. The potentials have no explicit long-range electrostatics. PET-MAD's energies favour large dipoles more than r²SCAN's do, so it probably exaggerates differences between layers. The slab's free faces can set its gap. The melt's height is fixed by an assumed volume for each oxide, which the added thickness mostly repeats.", "note": "This is one small glass. Its step scatters from glass to glass by 0.6 to 1.2 V, depending on the layer, so only the mean of many is a prediction. A state's shares are as our DFT code divides it among the atoms, and another division would give other shares.", "caution": "Some of these results are doubtful; see the notes after them.", "zero_of_the_shifts": "The blank only adds HfO₂ to HfO₂, which should shift nothing, yet its vacuum step lies 0.26 ± 0.05 V from that of the stack with no layer, for an unknown cause. So the zero of these shifts is unsure by about that much, and those from the blank were mostly more negative than the measured ones.", "threshold_shift_of_all_cells_V": {"mean": -0.321, "standard_error": 0.068, "cells": 128, "mean_from_the_stack_with_no_layer": -0.056}, "r2SCAN": {"vacuum_step_hafnia_less_silica_eV": -1.082, "slab_gap_eV": 4.288, "highest_filled_state_shares": {"O": 0.95, "Si": 0.01, "Hf": 0.01, "Dy": 0.03, "Y": 0.0}, "lowest_empty_state_shares": {"O": 0.43, "Si": 0.0, "Hf": 0.52, "Dy": 0.04, "Y": 0.01}, "threshold_shift_V": -0.558, "largest_force_left_eV_per_angstrom": 0.207, "dopants": {"Dy": {"effective_coordination_number": 5.17, "oxygen_bond_angstrom": 2.258, "share_of_its_oxygens_on_Si": 0.37, "share_of_its_oxygens_on_Hf": 0.59}, "Y": {"effective_coordination_number": 5.63, "oxygen_bond_angstrom": 2.301, "share_of_its_oxygens_on_Si": 0.27, "share_of_its_oxygens_on_Hf": 0.73}}, "Si_O_Si_bridges": 43, "oxygens_on_one_Si": 10, "O_O_bonds": 0}, "HSE06_on_that_structure": {"vacuum_step_hafnia_less_silica_eV": -1.182, "slab_gap_eV": 5.321}, "structure_from_the_learned_potentials": {"cell_angstrom": [10.5, 10.5, 29.0], "elements": "O O Si O Si O Si O O O O Si O Si O O Si O O O O O O Si O O O O Si O O O Si Si Si O O Si O O Si O Si O O Si Si O O Si O Si Si O Si Si O O O O O O O O O O O Si O O Si Si O O Hf Hf O O O Hf Hf O O O O Hf Hf O Hf O Hf Hf O O O O O O O Hf Hf O O O O O O O O O Hf Hf O O O Hf Hf O O Hf O Hf O O O O Hf O Hf Hf O Hf Hf O O O O O Hf O Hf O O O Dy Dy O Dy O Dy O O O O Dy Dy O O O O Y O O Y", "tags": "00001100111011010101000000110000100001011011001110101111010001100100101011122122111212212221211121221111211112211212122221222111222112221212122111111111111111111111", "positions_angstrom": [[2.664, 7.051, 7.437], [5.564, 3.476, 7.908], [6.219, 0.589, 6.938], [2.446, 10.055, 8.848], [4.222, 3.376, 11.839], [6.388, 0.894, 10.586], [6.163, 3.412, 6.408], [1.375, 8.033, 5.404], [8.212, 9.756, 11.536], [6.754, 6.554, 10.008], [10.372, 7.336, 12.19], [8.824, 4.387, 7.226], [5.303, 6.962, 12.237], [5.522, 9.364, 14.393], [7.292, 1.156, 8.05], [0.926, 5.533, 10.52], [5.41, 6.345, 5.914], [4.139, 7.04, 9.804], [6.736, 7.254, 5.605], [10.453, 9.94, 9.938], [0.376, 8.959, 7.656], [8.032, 5.595, 7.906], [9.531, 3.603, 8.466], [0.558, 3.048, 8.488], [3.46, 4.846, 8.487], [6.916, 9.828, 6.204], [5.656, 4.153, 12.345], [7.328, 3.299, 10.358], [0.179, 8.973, 6.057], [4.008, 6.889, 5.22], [3.392, 2.081, 8.508], [5.607, 4.732, 5.59], [1.311, 4.14, 11.211], [7.649, 8.38, 6.396], [3.836, 6.4, 8.364], [9.908, 4.815, 6.085], [5.872, 1.86, 5.941], [9.487, 0.186, 10.927], [5.21, 6.528, 7.513], [1.348, 7.906, 9.938], [7.243, 3.798, 11.933], [7.77, 8.082, 8.006], [5.478, 7.32, 10.706], [9.352, 6.972, 9.773], [9.162, 8.438, 5.758], [3.307, 0.58, 7.886], [7.963, 6.802, 8.97], [10.259, 0.538, 12.283], [8.027, 5.088, 12.584], [0.934, 4.253, 5.98], [2.818, 4.2, 11.825], [4.21, 3.451, 8.772], [7.398, 1.772, 9.644], [5.97, 10.043, 12.933], [1.084, 9.227, 9.059], [6.547, 10.016, 11.42], [0.987, 2.714, 5.358], [4.621, 3.249, 10.294], [1.383, 4.032, 7.509], [1.86, 5.415, 5.346], [4.829, 0.07, 7.634], [1.132, 3.028, 10.012], [8.91, 1.416, 10.099], [2.594, 0.757, 6.431], [7.766, 3.491, 6.426], [7.559, 2.546, 12.983], [0.278, 0.039, 5.551], [2.464, 6.873, 5.817], [5.825, 8.906, 10.536], [0.528, 1.597, 7.74], [0.22, 6.97, 10.632], [1.073, 1.298, 6.21], [4.676, 4.389, 14.808], [1.952, 1.041, 18.683], [8.586, 5.508, 19.633], [2.383, 8.69, 23.359], [0.913, 8.692, 21.966], [6.584, 8.188, 14.768], [8.884, 8.701, 21.758], [2.385, 1.688, 23.358], [5.806, 8.656, 19.57], [7.314, 4.428, 18.614], [4.974, 6.845, 20.116], [1.238, 10.441, 23.78], [2.491, 3.425, 19.593], [2.384, 5.186, 23.356], [10.301, 3.439, 22.243], [1.226, 4.841, 17.548], [7.638, 5.191, 23.343], [3.682, 6.938, 23.729], [5.047, 6.94, 22.253], [8.888, 1.712, 19.626], [3.681, 10.439, 23.734], [2.201, 6.553, 19.515], [1.515, 6.114, 14.287], [9.849, 1.989, 17.773], [8.884, 1.69, 21.761], [9.476, 0.609, 14.839], [0.916, 5.188, 21.96], [5.045, 10.44, 22.256], [3.596, 5.228, 19.646], [5.675, 0.214, 15.351], [4.766, 10.364, 20.137], [7.437, 9.888, 19.612], [3.63, 8.694, 21.773], [7.592, 7.326, 19.21], [10.085, 6.949, 20.097], [4.717, 1.564, 17.941], [9.71, 4.145, 14.849], [6.16, 8.691, 21.96], [5.048, 3.439, 22.253], [10.061, 5.74, 13.667], [9.755, 3.527, 19.999], [6.162, 1.688, 21.966], [10.216, 8.51, 17.891], [10.303, 6.94, 22.242], [9.099, 8.782, 19.616], [8.935, 6.943, 23.711], [6.491, 10.438, 23.778], [7.637, 8.691, 23.345], [8.888, 5.192, 21.758], [3.592, 1.541, 19.623], [1.237, 3.44, 23.78], [8.933, 10.443, 23.721], [3.634, 1.687, 21.772], [10.017, 0.055, 20.059], [2.248, 7.897, 14.934], [8.218, 9.937, 16.905], [7.639, 1.689, 23.349], [10.299, 10.443, 22.246], [3.682, 3.435, 23.729], [1.21, 2.866, 18.093], [5.711, 3.338, 18.105], [6.162, 5.191, 21.959], [6.492, 3.443, 23.774], [1.24, 6.937, 23.774], [7.174, 1.777, 18.719], [8.932, 3.442, 23.714], [6.495, 0.354, 17.305], [3.634, 5.186, 21.773], [0.841, 6.713, 18.152], [0.916, 1.691, 21.964], [6.493, 6.942, 23.773], [5.723, 9.01, 17.651], [2.79, 4.648, 15.903], [7.894, 7.574, 16.561], [7.225, 5.662, 15.851], [9.615, 9.249, 13.641], [4.155, 2.108, 12.783], [6.094, 5.922, 13.953], [2.016, 2.698, 16.327], [4.972, 3.372, 20.066], [9.301, 7.272, 14.718], [0.281, 3.951, 12.444], [8.46, 4.105, 16.609], [5.612, 2.357, 14.357], [4.023, 8.714, 14.451], [2.256, 7.213, 16.722], [9.384, 5.839, 17.799], [4.266, 4.728, 17.763], [9.691, 2.304, 13.564], [6.689, 2.649, 16.352], [0.888, 9.263, 14.975], [10.351, 0.001, 16.716]]}, "structure_after_r2SCAN": {"cell_angstrom": [10.5, 10.5, 29.0], "elements": "O O Si O Si O Si O O O O Si O Si O O Si O O O O O O Si O O O O Si O O O Si Si Si O O Si O O Si O Si O O Si Si O O Si O Si Si O Si Si O O O O O O O O O O O Si O O Si Si O O Hf Hf O O O Hf Hf O O O O Hf Hf O Hf O Hf Hf O O O O O O O Hf Hf O O O O O O O O O Hf Hf O O O Hf Hf O O Hf O Hf O O O O Hf O Hf Hf O Hf Hf O O O O O Hf O Hf O O O Dy Dy O Dy O Dy O O O O Dy Dy O O O O Y O O Y", "tags": "00001100111011010101000000110000100001011011001110101111010001100100101011122122111212212221211121221111211112211212122221222111222112221212122111111111111111111111", "positions_angstrom": [[2.664, 7.051, 7.437], [5.564, 3.476, 7.908], [6.219, 0.589, 6.938], [2.446, 10.055, 8.848], [4.223, 3.272, 11.812], [6.4, 0.875, 10.561], [6.163, 3.412, 6.408], [1.375, 8.033, 5.404], [8.191, 9.694, 11.486], [6.752, 6.53, 9.974], [10.316, 7.314, 12.159], [8.824, 4.387, 7.226], [5.242, 6.922, 12.133], [5.393, 9.129, 14.205], [7.292, 1.156, 8.05], [0.858, 5.456, 10.645], [5.41, 6.345, 5.914], [4.107, 7.067, 9.779], [6.736, 7.254, 5.605], [10.517, 9.859, 10.015], [0.376, 8.959, 7.656], [8.032, 5.595, 7.906], [9.531, 3.603, 8.466], [0.558, 3.048, 8.488], [3.46, 4.846, 8.487], [6.916, 9.828, 6.204], [5.746, 3.899, 12.34], [7.393, 3.221, 10.324], [0.179, 8.973, 6.057], [4.008, 6.889, 5.22], [3.392, 2.081, 8.508], [5.607, 4.732, 5.59], [1.314, 4.043, 11.253], [7.649, 8.38, 6.396], [3.836, 6.4, 8.364], [9.908, 4.815, 6.085], [5.872, 1.86, 5.941], [9.514, 0.128, 10.955], [5.21, 6.528, 7.513], [1.361, 7.809, 9.882], [7.365, 3.62, 11.921], [7.77, 8.082, 8.006], [5.473, 7.304, 10.628], [9.367, 6.935, 9.739], [9.162, 8.438, 5.758], [3.307, 0.58, 7.886], [7.971, 6.797, 8.96], [10.231, 0.435, 12.343], [8.093, 4.983, 12.43], [0.934, 4.253, 5.98], [2.84, 4.143, 11.824], [4.21, 3.451, 8.772], [7.447, 1.717, 9.625], [5.88, 9.993, 12.824], [1.106, 9.179, 9.062], [6.542, 9.968, 11.333], [0.987, 2.714, 5.358], [4.655, 3.291, 10.277], [1.383, 4.032, 7.509], [1.86, 5.415, 5.346], [4.829, 0.07, 7.634], [1.143, 2.995, 10.002], [8.95, 1.312, 10.053], [2.594, 0.757, 6.431], [7.766, 3.491, 6.426], [7.716, 2.404, 12.975], [0.278, 0.039, 5.551], [2.464, 6.873, 5.817], [5.834, 8.878, 10.428], [0.528, 1.597, 7.74], [0.214, 6.93, 10.628], [1.073, 1.298, 6.21], [4.341, 4.114, 14.444], [1.355, 0.723, 17.97], [8.026, 5.21, 19.237], [1.701, 8.334, 22.915], [0.231, 8.337, 21.521], [6.532, 8.032, 14.52], [8.201, 8.345, 21.314], [1.703, 1.332, 22.914], [5.052, 8.238, 19.146], [6.763, 4.131, 18.218], [4.31, 6.408, 19.655], [0.555, 10.086, 23.335], [1.826, 2.998, 19.126], [1.702, 4.83, 22.912], [9.619, 3.084, 21.799], [1.033, 4.597, 17.133], [6.956, 4.836, 22.899], [3.0, 6.583, 23.284], [4.365, 6.585, 21.809], [8.37, 1.458, 19.21], [2.999, 10.083, 23.29], [1.54, 6.177, 19.322], [1.411, 5.973, 14.197], [9.311, 1.845, 17.365], [8.202, 1.335, 21.317], [9.161, 0.281, 14.853], [0.234, 4.833, 21.516], [4.363, 10.084, 21.811], [2.919, 4.828, 19.182], [5.497, -0.057, 15.192], [4.004, 9.981, 19.67], [6.593, 9.521, 19.332], [2.948, 8.338, 21.328], [6.984, 6.986, 18.669], [9.416, 6.706, 19.685], [4.18, 1.236, 17.547], [9.53, 4.042, 14.768], [5.477, 8.336, 21.515], [4.366, 3.084, 21.808], [9.872, 5.554, 13.522], [9.174, 3.243, 19.636], [5.479, 1.333, 21.522], [9.671, 8.069, 17.485], [9.62, 6.585, 21.797], [8.352, 8.522, 19.115], [8.252, 6.588, 23.267], [5.809, 10.082, 23.333], [6.954, 8.336, 22.9], [8.205, 4.837, 21.314], [2.967, 1.187, 19.144], [0.555, 3.085, 23.335], [8.25, 10.087, 23.277], [2.951, 1.331, 21.328], [9.401, -0.271, 19.573], [2.081, 7.76, 14.867], [7.84, 9.628, 17.143], [6.957, 1.334, 22.904], [9.617, 10.087, 21.802], [2.999, 3.08, 23.284], [0.666, 2.626, 17.5], [5.178, 3.033, 17.725], [5.479, 4.836, 21.514], [5.81, 3.088, 23.33], [0.558, 6.582, 23.33], [6.589, 1.504, 18.505], [8.25, 3.086, 23.27], [5.982, -0.035, 17.224], [2.951, 4.831, 21.328], [0.373, 6.398, 17.83], [0.233, 1.336, 21.519], [5.811, 6.586, 23.328], [5.052, 8.687, 17.268], [2.409, 4.266, 15.33], [7.692, 7.254, 16.266], [6.905, 5.414, 15.543], [9.416, 9.048, 13.542], [4.084, 1.897, 12.573], [5.718, 5.683, 13.795], [1.183, 2.387, 15.564], [4.289, 3.017, 19.634], [9.171, 7.06, 14.61], [0.354, 3.735, 12.514], [7.994, 3.761, 16.282], [5.676, 1.911, 14.015], [3.917, 8.437, 14.274], [1.856, 7.254, 16.689], [9.011, 5.37, 17.487], [3.72, 4.36, 17.31], [10.038, 2.046, 13.876], [6.24, 2.414, 16.063], [0.718, 9.115, 14.825], [10.121, -0.378, 16.677]]}, "notes_on_the_results": {"known_limit": "Where our DFT code holds a lanthanide's 4f shell in the core, it uses pslibrary's PAW files with an added f projector. That projector was set by agreement with VASP, so a repeat in VASP isn't wholly independent. "}, "run_times": ["melt and quench of 2 cells with the learned potential PET-MAD, 64 runs (164 atoms): 2,912 to 4,964 s each on 4 vCPUs (AMD EPYC, Intel Xeon).", "r²SCAN relaxation in our DFT code, 128 runs (164 atoms): 131 to 1,145 s each on 16 vCPUs (AMD EPYC, Intel Xeon).", "HSE06 single point in our DFT code, 4 runs (164 atoms): 548 to 1,209 s each on 16 vCPUs (AMD EPYC, Intel Xeon)."]}